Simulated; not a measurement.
{"formula": "FeVO4", "space_group": "Cmcm", "property": "lattice thermal conductivity", "of": {"temperature_K": 600}, "method": {"name": "the phonons' Boltzmann equation with three-phonon, four-phonon and isotope scattering but none by spins, and wave-like tunnelling between branches, on forces from r²SCAN+U", "program": "The DFT code, phono3py 4.13 and FourPhonon 1.3, with our own scripts for the force constants", "known_error": "In our test of r²SCAN near 300 K on 7 crystals with such strongly damped phonons, it was typically a factor of 1.4 from the measured value, and mostly too low. None of those was a metal or a magnet, or held hydrogen."}, "notes": ["The conductivity is a mean over directions, for the perfect lattice as it is at 0 K, whether or not that survives to this temperature.", "The force constants were fitted to the forces in 58 randomly displaced supercells, with Born charges found by perturbation theory with PBEsol+U, on the crystal as relaxed in that, with a U of 3.5 eV on Fe and 2.4 eV on V.", "The forces are those of the antiferromagnetic state that was calculated, at 0 K. Heat that the spins carry is left out, and so is their scattering of phonons. That scattering would lower the lattice's part, above all where the spins are disordered. In our test at 300 K, MnF₂, MnO and MnTe, and NiO and Fe₂O₃ with a U, came out at 0.7 to 1.4 times their measured conductivities, but Cr₂O₃ at 3.4 times.", "The strongest bonds set the cubic forces' share, which says little of a loosely held atom.", "The carriers' medians are weighted by the heat that each mode carries, and that of the free path needn't be the product of the other two. These medians follow whichever modes still carry the heat, so more scattering can raise them.", "Branches are counted from the lowest at each wavevector.", "The phonons' mesh has 630 wavevectors, and a listed mode's share of the heat is that of all its equivalent wavevectors together. The modes nearest Γ also stand for the longer waves that the mesh misses, so their shares, and those of the lowest frequencies, depend on the mesh.", "Tunnelling between branches is in the conductivity, and is left out of the shares of the heat and of the medians.", "The grains' walls are taken to scatter every phonon. The values by axis within one grain have the bulk crystal's tunnelling.", "An element's sites are numbered in the order in which the structure lists them.", "The heat capacity and the diffusivity too are the vibrations' alone.", "Wavevectors q are in the reciprocal axes of the conventional cell.", "The remaining notes are on the crystal's structure and ground state.", "In our tests on oxides, the gap in r²SCAN with a U missed measured ones by 0.5 eV on average, and was about as often too wide as too narrow.", "r²SCAN+U can choose the wrong magnetic order, or give one to a crystal that really has none."], "caution": "Some of these results are doubtful; see the notes after them.", "values": {"conductivity_W_per_m_K": 5.2, "conductivity_by_axis_W_per_m_K": {"a": 6.2, "b": 4.7, "c": 4.7}, "isotopically_pure_conductivity_W_per_m_K": 5.2, "conductivity_in_100_nm_grains_W_per_m_K": 4.1, "conductivity_by_axis_within_one_100_nm_grain_W_per_m_K": {"a": 4.7, "b": 3.6, "c": 3.9}, "frequency_below_which_heat_is_carried_in_100_nm_grains_cm-1": {"50%": 101, "90%": 336}, "percent_of_heat_by_the_lowest_three_branches_in_100_nm_grains": 67, "lattice_thermal_diffusivity_mm2_per_s": 1.6, "isochoric_heat_capacity_MJ_per_m3_K": 3.15, "heat_carriers": {"median_free_path_nm": 16, "median_speed_km_per_s": 3.4, "median_lifetime_ps": 4.0, "percent_of_heat_capacity_that_carries_half_the_heat": 1.0}, "frequency_below_which_heat_is_carried_cm-1": {"50%": 84, "90%": 291}, "percent_of_heat_by_frequency_cm-1": {"0 to 50": 24, "50 to 100": 35, "100 to 150": 19, "150 to 200": 5, "200 to 250": 4, "250 to 300": 3, "300 to 350": 3, "350 to 400": 2, "400 to 450": 1, "over 450": 5}, "percent_of_heat_by_branch": {"1": 28, "2": 22, "3": 24, "4": 3, "5": 2, "6": 2, "7 to 36": 19}, "modes_that_carry_the_most_heat": [{"branch": 3, "at": "q = (1/9, 0, 0)", "equivalent_wavevectors": 2, "frequency_cm-1": 52, "speed_km_per_s": 7.7, "lifetime_ps": 19, "percent_of_heat": 3.5}, {"branch": 3, "at": "q = (1/9, 1/5, 0)", "equivalent_wavevectors": 4, "frequency_cm-1": 70, "speed_km_per_s": 6.9, "lifetime_ps": 9.8, "percent_of_heat": 2.9}, {"branch": 3, "at": "q = (0, 1/5, 0)", "equivalent_wavevectors": 2, "frequency_cm-1": 47, "speed_km_per_s": 5.8, "lifetime_ps": 20, "percent_of_heat": 2.6}, {"branch": 1, "at": "q = (1/9, 0, 1/7)", "equivalent_wavevectors": 4, "frequency_cm-1": 39, "speed_km_per_s": 3.7, "lifetime_ps": 28, "percent_of_heat": 2.3}, {"branch": 1, "at": "q = (1/9, 0, 0)", "equivalent_wavevectors": 2, "frequency_cm-1": 23, "speed_km_per_s": 3.5, "lifetime_ps": 60, "percent_of_heat": 2.3}, {"branch": 1, "at": "q = (1/9, 1/5, 0)", "equivalent_wavevectors": 4, "frequency_cm-1": 36, "speed_km_per_s": 3.4, "lifetime_ps": 30, "percent_of_heat": 2.2}, {"branch": 2, "at": "q = (1/9, 1/5, 1/7)", "equivalent_wavevectors": 8, "frequency_cm-1": 50, "speed_km_per_s": 3.8, "lifetime_ps": 13, "percent_of_heat": 2.2}, {"branch": 1, "at": "q = (0, 1/5, 0)", "equivalent_wavevectors": 2, "frequency_cm-1": 28, "speed_km_per_s": 3.4, "lifetime_ps": 36, "percent_of_heat": 1.7}], "heat_capacity_weighted_anharmonic_linewidth_percent_of_frequency": 4.1, "cubic_forces_at_classical_thermal_displacements_percent_of_harmonic": 21, "four_phonon_percent_of_heat_carrying_phonons_scattering": 10, "tunnelling_percent_of_conductivity": 11}, "structure": {"cell": {"a": 5.606, "b": 8.255, "c": 6.191}, "sites": [["Fe", "4a", 0, 0, 0], ["V", "4c", 0, 0.3573, 0.25], ["O", "8f", 0, 0.2382, 0.0341], ["O", "8g", 0.2363, 0.977, 0.25]], "relaxed_in": "r²SCAN+U (U = 2.5 eV on Fe and 1 eV on V)", "starting_structure": "a measured one from the Crystallography Open Database"}, "ground_state": {"method": "r²SCAN+U", "program": "dft", "energy_above_hull_meV_per_atom": 4, "magnetic_order": "antiferromagnetic"}, "notes_on_the_results": {"notes": ["The conductivity would be 11% higher without four-phonon scattering, and 1% higher in the relaxation-time approximation.", "Our own correction for the longest sound waves, which phono3py's mesh samples poorly, gives 12% of the conductivity.", "Tunnelling isn't calculated again for the mean values without four-phonon scattering, with one isotope of each element and in grains, but is held at 0.55 W/(m K).", "By the fitted force constants, the lowest optical mode at Γ is 156 cm⁻¹, moving the atoms mostly along a, with 99% of its kinetic energy on Fe; and the lowest mode of the waves that double the cell, at q = (1/2, 1/2, 0), is 86 cm⁻¹, moving the atoms mostly along b, with 38% of its kinetic energy on Fe, 34% on O (20% on O1 and 14% on O2) and 28% on V.", "At 600 K its phonons are strongly damped. Heat then also shifts their frequencies, which is left out, and can change the value by a third or more.", "A separate calculation of its harmonic spectrum, by frozen waves, found no imaginary mode at its own wavevectors."]}, "run_times": {"this_property": ["Drawing of randomly displaced supercells: 3 s on 4 vCPUs (Intel Xeon).", "r²SCAN+U single point, 62 runs (spin-polarised): from 17 s (72 atoms, 4 k-points) to 81 s (120 atoms, 2×2×2 k-mesh) on 16 vCPUs (AMD EPYC), summing to 32 min.", "PBEsol+U single point (24 atoms, 36 k-points, spin-polarised): 13 s on 4 vCPUs (AMD EPYC).", "PBEsol+U single point (24 atoms, 144 k-points, spin-polarised): 14 s on 16 vCPUs (AMD EPYC).", "PBEsol+U relaxation (24 atoms, 36 k-points, spin-polarised, 6 steps): 12 s on 16 vCPUs (AMD EPYC).", "PBEsol+U single point with band energies, 2 runs (24 atoms, 144 k-points, spin-polarised): 14 s (bands at 14 k-points) and 25 s (bands at 72 k-points) on 16 vCPUs (AMD EPYC).", "PBEsol+U DFPT permittivity and Born charges with their ground state (24 atoms, 72 k-points, 288-point k-mesh for the field's response in a reduced basis, spin-polarised): 3.8 min on 16 vCPUs (AMD EPYC).", "phono3py and FourPhonon, phonon Boltzmann transport with three-phonon scattering and randomly sampled four-phonon processes, after a fit of force constants to given forces (12 atoms, 630 three-phonon q-points): 3.1 min on 16 vCPUs (AMD EPYC).", "Together these used 11 vCPU-hours."]}}